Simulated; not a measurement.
{"step": "SiH2I* → SiH2* + I*", "face": "tetragonal MoSi₂(110)", "about": "Part of a network of reactions for the thermal atomic layer deposition of MoSi2 on itself. The slab was cut from the crystal at rev-vdW-DF2's lattice (a = 3.215, c = 7.867 Å), and is 6.8 Å thick, with its lowest 50% of atoms held and Mo and Si outermost. In rev-vdW-DF2 its surface energy is 8% above that of the lowest face that was tried, (112), at chemical potentials midway between those of the film's equilibria with its two neighbouring solids. In rev-vdW-DF2's tests of this slab with Cl, CO and an adatom, a finer k-mesh than the energies' moved an energy of adsorption by up to 0.005 eV (0.2%), a wider cell (where the site was the same) by 0.007 eV (0.3%), and more held layers by 0.04 eV (2.1%), where the percentages are of those energies' mean size. The film is taken to be this form of the crystal, though it may grow in another, or be amorphous.", "method": "Plane-wave PAW DFT in our DFT code. rev-vdW-DF2 made the structures and vibrations, from starts that learned potentials proposed, and r²SCAN+rVV10, optB88-vdW and RPBE are single points on those structures. optB88-vdW is close kin to rev-vdW-DF2, so their agreement shows little, and RPBE has no dispersion, so it binds large fragments too weakly. A star marks what is adsorbed. Each fragment is alone in its cell on a clean face, where a film that grows is crowded and rough. Energies are electronic, with no zero-point energy unless they say so. The slab is Mo28Si56, with its lowest 42 atoms held, in a cell of 1.25 nm² by 22.5 Å, with a dipole correction. Its k-mesh is 2×2 shifted for structures and 3×3 for energies, which are extrapolated from a Gaussian smearing of 0.2 eV. Each energy had a search for lower electronic states. rev-vdW-DF2's also tested for a magnet, and the other methods have spin only where it found one. Wavenumbers are with the slab held still, so by the reduced mass the stretch of a bond to one of its atoms is too low, by up to about half where that atom is much the lighter. Reactants and products are each at their lowest found, and apart, from runs that aren't among those timed here. Atoms count as bonded within 1.22 times the sum of their covalent radii plus 0.1 Å, and hollows of different stacking aren't told apart.", "search": "The learned potential PET-MAD began 18 scans and 40 guesses with the bonds half made, and refined the lowest, which it also tried at 24 other places. Another learned potential climbed from 32 copies of the lowest tops. DFT tried 3 of the lowest paths, and a lower one may exist. Moves between sites and conformers are taken to be faster than the step. One calculator jumped between all these structures, which is the likely cause of any warning on its trajectory's energy.", "known_errors": ["Against 15 barriers of small molecules on Ru, Rh, Ir and NiAl, derived from measurements (three are those of functionals that match molecular beams, one of them RPBE), the mean absolute error was 0.41 eV (46% of the mean size) in rev-vdW-DF2, 0.50 (55%) in r²SCAN+rVV10, 0.35 (39%) in optB88-vdW and 0.16 (18%) in RPBE. On average rev-vdW-DF2 put the 7 from the gas 0.56 eV (77%) too low, the 5 splittings on the surface 0.29 eV (31%) too low and the 3 recombinations 0.28 eV (22%) too high. In rev-vdW-DF2, 29 differences between them of over 0.2 eV (0.87 on average) were 58% off, and 86% had the right sign. So rev-vdW-DF2 missed our pass mark (0.2 eV and 25%, with differences under 50% off and 85% right in sign). RPBE met it. Trends between faces are barely tested. No measured case had a halogen, a precursor or a large ligand, or was on Mo or a silicide.", "A random 162 steps were searched again on PET-MAD alone, about three times as hard and from another seed. In rev-vdW-DF2 its top was over 0.1 eV lower (about 14% of a typical barrier) in 24, and that much higher in 11. Only 10 of the lower ones were converged saddles that lead to the products, and those were at most 0.5 eV lower.", "As a test of the program alone, VASP made r²SCAN+rVV10 single points on the same structures for 1099 steps of smaller fragments without spin. Its barriers differed from our DFT code's by a mean 0.004 eV (0.6% of their mean size), and by at most 0.03."], "outcome": "The top is a saddle that was converged on DFT's forces, with a negative curvature along its mode. DFT relaxations from its two sides gave the structures before and after it. Those could stop at 0.05 eV/Å, so either may be a shelf and no true minimum.", "top_above_the_reactants_eV": {"rev-vdW-DF2": 0.28, "r²SCAN+rVV10": 0.33, "optB88-vdW": 0.26, "RPBE": 0.3, "range": "0.07 eV, 24% of their mean size (0.07 eV without RPBE)"}, "reaction_energy_eV": {"rev-vdW-DF2": -0.4, "r²SCAN+rVV10": -0.54, "optB88-vdW": -0.35, "RPBE": -0.37, "range": "0.19 eV, 46% of their mean size (0.19 eV without RPBE)", "signs": "agree"}, "rates": {"about": "By transition-state theory, at kT/h over the highest in free energy of the top and the two sides, with no tunnelling, diffusion or count of equivalent paths. Where two fragments meet, a constant is per site, and is to be multiplied by both coverages. The adsorbate's atoms vibrate harmonically on a rigid slab, with imaginary modes and those under 50 cm⁻¹ raised to that, which understates the entropy of what is loosely bound.", "°C": [200, 300, 400], "forward": {"rev-vdW-DF2_zero_point_change_to_the_top_eV": -0.03, "rev-vdW-DF2_prefactor_over_the_top_at_300_°C_per_s": "7.8e+12", "log10_rate_constant_per_s": {"rev-vdW-DF2": [10.2, 10.7, 11.1], "r²SCAN+rVV10": [9.7, 10.3, 10.7], "optB88-vdW": [10.4, 10.9, 11.2], "RPBE": [10.0, 10.6, 10.9], "range": [0.7, 0.6, 0.5], "range_without_RPBE": [0.7, 0.6, 0.5]}}, "backward": {"rev-vdW-DF2_zero_point_change_to_the_top_eV": 0.0, "rev-vdW-DF2_prefactor_over_the_top_at_300_°C_per_s": "2.6e+13", "log10_rate_constant_per_s": {"rev-vdW-DF2": [6.1, 7.4, 8.4], "r²SCAN+rVV10": [4.1, 5.8, 7.0], "optB88-vdW": [6.9, 8.1, 8.9], "RPBE": [6.2, 7.5, 8.4], "range": [2.8, 2.3, 1.9], "range_without_RPBE": [2.8, 2.3, 1.9]}}}, "in_rev-vdW-DF2": {"apart": {"SiH2I*": "Si to 1 Mo; I to 1 Mo", "I*": "I to 1 Mo", "SiH2*": "Si to 1 Mo and 2 Si; H to 1 Mo"}, "along_the_path": {"before": {"eV_against_the_top_on_the_structures_mesh": -0.25, "parting_Si1–I4_Å": 2.82, "bonded": "Si to 1 Mo; I to 1 Mo"}, "top": {"eV_against_the_top_on_the_structures_mesh": 0.0, "parting_Si1–I4_Å": 4.01, "bonded": "Si to 1 Mo; I to 1 Mo"}, "after": {"eV_against_the_top_on_the_structures_mesh": -0.23, "parting_Si1–I4_Å": 5.36, "bonded": "Si to 1 Mo and 2 Si; I to 1 Mo"}}, "at_the_top": {"bonds_to_the_slab_Å": {"Si1–Mo(s)": [2.41], "I4–Mo(s)": [2.81]}, "own_bonds_Å": {"Si1–H2": 1.51, "Si1–H3": 1.51}, "bader_charge_e": -0.43, "bader_charges_e": {"Si1": 1.31, "H2": -0.65, "H3": -0.66, "I4": -0.43}, "work_function_eV": {"clean": 4.45, "with_it": 4.88}, "d_band_centre_of_the_bonded_atoms_when_clean_eV": -0.11, "largest_move_of_a_slab_atom_Å": 0.08, "wavenumbers_cm-1": "91i 28 31 64 114 197 314 474 545 963 2052 2071", "structure_Å": "Si1 0.00 0.00 2.26; H2 0.99 0.12 3.40; H3 -1.21 -0.61 2.93; I4 -2.58 3.04 2.73; Mo(s) 0.36 0.38 -0.09; Mo(s) -3.02 3.35 -0.03"}}, "run_times": ["a search for a fragment's poses with the learned potential PET-MAD (88 atoms): 174 s on 16 vCPUs (AMD EPYC).", "a search for a step's saddles with the learned potential PET-MAD (88 atoms): 491 s on 16 vCPUs (AMD EPYC).", "rev-vdW-DF2 search for a saddle and its ends in our DFT code, with the learned potential PET-MAD choosing the steps, 2 runs (88 atoms): 325 to 1,674 s each on 16 vCPUs (AMD EPYC).", "rev-vdW-DF2 relaxation of a slab in our DFT code (84 atoms): 23 s on 16 vCPUs (AMD EPYC).", "rev-vdW-DF2 single point on a slab in our DFT code, with a search for lower electronic states, 3 runs (84 to 88 atoms): 35 to 369 s each on 16 vCPUs (AMD EPYC, Intel Xeon).", "r²SCAN+rVV10 single point on a slab in our DFT code, with a search for lower electronic states, 2 runs (84 to 88 atoms): 251 to 427 s each on 16 vCPUs (Intel Xeon).", "optB88-vdW single point on a slab in our DFT code, with a search for lower electronic states, 2 runs (84 to 88 atoms): 63 to 65 s each on 16 vCPUs (Intel Xeon).", "RPBE single point on a slab in our DFT code, with a search for lower electronic states, 2 runs (84 to 88 atoms): 43 to 101 s each on 16 vCPUs (AMD EPYC, Intel Xeon).", "searches for saddles and their ends with a learned potential, and not DFT (88 atoms): 17 s on one shared H100.", "rev-vdW-DF2 force constants of an adsorbate by finite differences in our DFT code (88 atoms): 286 s on 16 vCPUs (AMD EPYC)."]}